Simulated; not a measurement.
{"formula": "PbVO(PO4)", "space_group": "P-1", "property": "magnetocrystalline anisotropy and orbital moments", "method": {"name": "r²SCAN with spin–orbit coupling, in the projected form, by second variation", "program": "dft", "known_error": "Our tests hardly cover such a crystal, and so don't give its error. r²SCAN has no unique form for spins that can tilt. On 60 random magnets with small cells, in the DFT code but with older PAW data and coarser k-meshes, the spin–orbit part in its multicollinear form, which we trust less, differed from the projected form's by a median of 21%, and had the other sign for 6. In the projected form, second variation came within 10% of self-consistent runs for 56 of the 58 of those that had both."}, "notes": ["These values belong to the calculated collinear order, which may well not be the real one, and another order would have others.", "Spin–orbit coupling is added to the collinear state by second variation. In r²SCAN the spin moments within atomic spheres are V ±1.51 μB. This calculation leaves out the U, so its moments and gap differ from the ground state's. Without spin–orbit coupling, and on a rough k-mesh, the gap is about 0.9 eV.", "With so heavy an element, second variation can be a third off a self-consistent result.", "The anisotropy is for 0 K, and includes the dipolar energy. We haven't tested the orbital moments against measurements.", "The remaining notes are on the crystal's structure and ground state.", "In our tests on oxides, the gap in r²SCAN with a U missed measured ones by 0.5 eV on average, and was about as often too wide as too narrow.", "r²SCAN+U can choose the wrong magnetic order, or give one to a crystal that really has none."], "caution": "Some of these results are doubtful; see the notes after them.", "values": {"anisotropy_constant_MJ_per_m3": 0.093, "anisotropy_energy_meV_per_magnetic_atom": 0.06, "easy_axis": "[3 0 −1]", "hard_axis": "[−0.12 1 −0.03]", "direction_is_clear_of_the_known_error": null, "orbital_moments_μB": {"spins along [3 0 −1]": {"V": -0.044}, "spins along [0.79 0.53 1]": {"V": -0.04}}}, "structure": {"cell": {"a": 5.333, "b": 6.626, "c": 6.904, "alpha": 114.02, "beta": 107.24, "gamma": 95.27}, "sites": [["Pb", "2i", 0.0966, 0.2901, 0.0452], ["V", "2i", 0.3415, 0.8653, 0.7423], ["P", "2i", 0.3185, 0.3078, 0.6042], ["O", "2i", 0.0663, 0.2557, 0.3935], ["O", "2i", 0.267, 0.161, 0.7188], ["O", "2i", 0.2852, 0.9996, 0.0413], ["O", "2i", 0.3811, 0.5625, 0.7749], ["O", "2i", 0.4363, 0.7383, 0.4669]], "relaxed_in": "r²SCAN+U (U = 1 eV on V)", "starting_structure": "a calculated one from the Open Quantum Materials Database"}, "ground_state": {"method": "r²SCAN+U", "program": "dft", "energy_above_hull_meV_per_atom": 4, "magnetic_order": "antiferromagnetic"}, "notes_on_the_results": {"notes": ["In the calculated order, spins are opposed in all of the V–V pairs at 3.07 Å. The real crystal's pattern can be another.", "These values may be far off, even in sign, since it is an insulator whose V has 2 of one spin's d orbitals, and none of the other's, over 80% full.", "The easiest direction comes out as [3 0 −1]. Spins along [0.79 0.53 1] cost 0.060 meV per magnetic atom more, and along [−0.12 1 −0.03], the hardest, 0.164. The barrier between the first two is K = 0.093 MJ/m³, to within about 0.005 from the k-points and their smearing. In our tests on insulators semilocal functionals have missed by as much as this K, so which direction is easiest is in some doubt.", "In meV per magnetic atom, the energy along [0.79 0.53 1] less that along [3 0 −1] is made of +0.050 from spin–orbit coupling in second variation and +0.010 from the dipolar fields between the atoms (without a sample's shape). Half the change in each element's spin–orbit energy is Pb +0.053, V +0.006, P +0.000, O −0.001. That splits what two elements cause together equally between them, and would add up to the first part if second order were exact.", "Orbital moments are means over a site's atoms, projected on orthogonalised (Löwdin) atomic orbitals, in second variation, and positive where parallel to the atom's spin.", "The dipolar part is summed over the spin density of the run without spin–orbit coupling. It leaves out each atom's field on itself, taking an atom to be all the points that lie nearest to it.", "In its projected form, r²SCAN sees the spin density only along the direction that is being tested, so a tilt of the spins away from that direction has no exchange field.", "The finest k-mesh has 640 points, with a smearing of 0.05 eV. The directions are compared by their free energies at that smearing. The PAW data and the cutoff, of 594 eV, are the defaults of the DFT code."]}, "run_times": {"this_property": ["r²SCAN single point, 2 runs (16 atoms, spin-polarised): 1.9 min (48 k-points) and 2.6 min (80 k-points) on 4 vCPUs (Intel Xeon).", "NumPy and SciPy, dipolar sum over the spin density: 25 s on 4 vCPUs (Intel Xeon).", "r²SCAN single point with force-theorem magnetic anisotropy, continued from the converged state (16 atoms, 80 k-points, 640-point k-mesh for the non-self-consistent bands, spin-polarised): 18 min on 4 vCPUs (Intel Xeon).", "Together these used 90 vCPU-minutes."]}}